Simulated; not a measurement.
{"formula": "Ir2PtB2", "space_group": "I4/mmm", "property": "Mössbauer parameters", "of": {"nucleus": "193Ir"}, "method": {"name": "r²SCAN", "program": "dft", "known_error": "These runs use's own PAW data, which differ from the ground state's."}, "notes": ["Spin–orbit coupling is left out, which can move the gradients at and beside Ir and Pt. In our tests it moved some heavy elements' by next to nothing, and Bi's in Bi₂Se₃ by over half."], "structure": {"cell": {"a": 2.843, "c": 14.392}, "sites": [["Ir", "4e", 0, 0, 0.3588], ["Pt", "2a", 0, 0, 0], ["B", "4d", 0, 0.5, 0.25]], "relaxed_in": "r²SCAN", "starting_structure": "a calculated one from the Alexandria database"}, "values": {"sites": {"Ir": {"isomer_shift_mm_per_s": 0.07, "quadrupole_splitting_mm_per_s": 0.52, "Vzz_1e21_V_per_m2": 3.35, "asymmetry": 0, "Vzz_axis": "along c"}}}, "ground_state": {"method": "r²SCAN", "program": "dft", "energy_above_hull_meV_per_atom": 64, "magnetic_order": "none"}, "notes_on_the_results": {"notes": ["The parameters are for atoms at rest. Velocities are for the γ ray of 73 keV. The splitting has the sign of eQVzz, for the ground level's tabulated quadrupole moment Q of +751 mb (Stone, IAEA, INDC(NDS)-0833, 2021).", "By Löwdin's projections in the DFT code, Ir's d orbitals hold 7.79 electrons, and dxy + dx²−y² − (dxz + dyz)/2 − dz² is +0.28, with z along the axis of Vzz. These counts move charge from anions to cations, so they compare only between sites with like neighbours, and to about 0.03 electron. A positive imbalance makes Vzz more positive, but uneven p orbitals, which aren't counted, often outweigh it.", "The isomer shift is against Ir metal, from the density at the nucleus by a straight line that is fitted to the measured shifts of 7 sites. So few sites make the known error itself unsure, and five of them are complex ions, which we calculated in salts of our own choice."]}, "run_times": {"this_property": ["r²SCAN single point with electric field gradients (5 atoms, 6,400 k-points): 13 s on 4 vCPUs (Intel Xeon).", "r²SCAN single point with electric field gradients on a coarser k-mesh as a check (5 atoms, 3,456 k-points): 31 s on 4 vCPUs (Intel Xeon).", "r²SCAN single point (5 atoms, 1,600 k-points): 10 s on 4 vCPUs (AMD EPYC).", "Together these used 3.6 vCPU-minutes."]}}